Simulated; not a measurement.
{"formula": "Na2(BF4)F", "space_group": "I4_1/amd", "property": "band gap", "method": {"name": "HSE06, without phonons or spin–orbit coupling, but for the values that name the coupling", "program": "dft"}, "structure": {"origin_choice": 2, "cell": {"a": 5.742, "c": 12.854}, "sites": [["Na", "8c", 0, 0, 0], ["B", "4b", 0, 0.25, 0.375], ["F", "4a", 0, 0.75, 0.125], ["F", "16h", 0, 0.0494, 0.3125]], "relaxed_in": "r²SCAN", "starting_structure": "a calculated one, made by putting other elements into a structure from the Materials Project or the Crystallography Open Database and relaxing it with the learned potential PET-OMat"}, "values": {"band_gap_eV": 8.66, "gap_type": "direct", "valence_top_at": "Γ", "conduction_bottom_at": "Γ", "least_direct_gap_eV": 8.66, "band_gap_with_spin_orbit_eV": 8.65}, "ground_state": {"method": "r²SCAN", "program": "dft", "energy_above_hull_meV_per_atom": 43, "band_gap_eV": 7.29, "magnetic_order": "none"}, "notes_on_the_results": {"notes": ["The gap with spin–orbit coupling is HSE06's, less the 0.01 eV that the coupling takes from the gap in r²SCAN on this structure."], "on_the_method": {"known_error": "In our tests on 19 halides to which it gave over 6 eV, HSE06 was 2 eV narrower than the measured gap on average."}}, "run_times": {"this_property": ["HSE06 single point with band energies (16 atoms, 32 k-points, bands at 3 k-points): 16 s on 16 vCPUs (Intel Xeon).", "r²SCAN+SOC single point with band energies (16 atoms, 75 k-points, with a search for the band edges over many further k-points): 7 s on 16 vCPUs (Intel Xeon).", "Together these used 6.1 vCPU-minutes.", "Of these, the runs added for a study of the band edges with spin–orbit coupling (methods run: r²SCAN+SOC) used 1.9 vCPU-minutes.", "A calculation may also rest on runs that weren't added for it."]}}